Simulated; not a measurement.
{"formula": "C6H8N4", "space_group": "Pna2_1", "property": "electric field gradients and quadrupole couplings", "method": {"name": "r²SCAN+rVV10", "program": "dft", "known_error": "In our tests on 74 crystals, 83 quadrupole couplings of various elements lay typically 10% from the measured ones, and within 25% four times in five, though small ones can be far off."}, "notes": ["The gradients are for atoms at rest. Vzz is the tensor's principal value of largest size. A coupling is the size of eQVzz/h, for the isotope's tabulated quadrupole moment Q (Stone, IAEA, INDC(NDS)-0833, 2021). A site's number counts its element's sites in the structure's order.", "Our tests had no ²H, and no ¹⁴N in a molecule. Where water or a CH₃, NH₃ or NH₄ group turns, a measured coupling is an average, and can be far smaller."], "caution": "Some of these results are doubtful; see the notes after them.", "structure": {"cell": {"a": 10.637, "b": 7.703, "c": 7.069}, "sites": [["C", "4a", 0.0052, 0.1479, 0], ["C", "4a", 0.0571, 0.3076, 0.0344], ["C", "4a", 0.0672, 0.99, 0.0474], ["C", "4a", 0.1787, 0.3203, 0.1382], ["C", "4a", 0.1941, 0.0029, 0.1365], ["C", "4a", 0.242, 0.1629, 0.1834], ["H", "4a", 0.0411, 0.5744, 0.0129], ["H", "4a", 0.0636, 0.1557, 0.4549], ["H", "4a", 0.0852, 0.8602, 0.4299], ["H", "4a", 0.0762, 0.5458, 0.4006], ["H", "4a", 0.1576, 0.3569, 0.7238], ["H", "4a", 0.1681, 0.6726, 0.755], ["H", "4a", 0.2152, 0.736, 0.1413], ["H", "4a", 0.1965, 0.9661, 0.7467], ["N", "4a", 0.0054, 0.4565, 0.9748], ["N", "4a", 0.0233, 0.8351, 0.0163], ["N", "4a", 0.2188, 0.4756, 0.1795], ["N", "4a", 0.2448, 0.3539, 0.6676]], "relaxed_in": "r²SCAN+rVV10", "starting_structure": "a measured one from the Crystallography Open Database"}, "values": {"sites": {"C1": {"Vzz_1e21_V_per_m2": -0.44, "asymmetry": 0.94}, "C2": {"Vzz_1e21_V_per_m2": 3.06, "asymmetry": 0.92}, "C3": {"Vzz_1e21_V_per_m2": 3.44, "asymmetry": 0.23}, "C4": {"Vzz_1e21_V_per_m2": 3.55, "asymmetry": 0.21}, "C5": {"Vzz_1e21_V_per_m2": 3.16, "asymmetry": 0.88}, "C6": {"Vzz_1e21_V_per_m2": 0.46, "asymmetry": 0.92}, "H1": {"Vzz_1e21_V_per_m2": 3.09, "asymmetry": 0.16, "isotope": "2H", "quadrupole_coupling_size_MHz": 0.213, "highest_NQR_line_MHz": 0.168}, "H2": {"Vzz_1e21_V_per_m2": 3.43, "asymmetry": 0.04, "isotope": "2H", "quadrupole_coupling_size_MHz": 0.237, "highest_NQR_line_MHz": 0.18}, "H3": {"Vzz_1e21_V_per_m2": 2.86, "asymmetry": 0.11, "isotope": "2H", "quadrupole_coupling_size_MHz": 0.198, "highest_NQR_line_MHz": 0.154}, "H4": {"Vzz_1e21_V_per_m2": 3.42, "asymmetry": 0.17, "isotope": "2H", "quadrupole_coupling_size_MHz": 0.236, "highest_NQR_line_MHz": 0.187}, "H5": {"Vzz_1e21_V_per_m2": 3.67, "asymmetry": 0.15, "isotope": "2H", "quadrupole_coupling_size_MHz": 0.254, "highest_NQR_line_MHz": 0.2}, "H6": {"Vzz_1e21_V_per_m2": 2.83, "asymmetry": 0.11, "isotope": "2H", "quadrupole_coupling_size_MHz": 0.196, "highest_NQR_line_MHz": 0.152}, "H7": {"Vzz_1e21_V_per_m2": 3.11, "asymmetry": 0.16, "isotope": "2H", "quadrupole_coupling_size_MHz": 0.215, "highest_NQR_line_MHz": 0.17}, "H8": {"Vzz_1e21_V_per_m2": 3.51, "asymmetry": 0.03, "isotope": "2H", "quadrupole_coupling_size_MHz": 0.243, "highest_NQR_line_MHz": 0.184}, "N1": {"Vzz_1e21_V_per_m2": -6.62, "asymmetry": 0.39, "Vzz_axis": "at 87° to the line to its nearest atom, an H", "isotope": "14N", "quadrupole_coupling_size_MHz": 3.27, "highest_NQR_line_MHz": 2.77}, "N2": {"Vzz_1e21_V_per_m2": -6.56, "asymmetry": 0.04, "Vzz_axis": "at 56° to the line to its nearest atom, an H", "isotope": "14N", "quadrupole_coupling_size_MHz": 3.24, "highest_NQR_line_MHz": 2.47}, "N3": {"Vzz_1e21_V_per_m2": -6.33, "asymmetry": 0.12, "Vzz_axis": "at 56° to the line to its nearest atom, an H", "isotope": "14N", "quadrupole_coupling_size_MHz": 3.13, "highest_NQR_line_MHz": 2.44}, "N4": {"Vzz_1e21_V_per_m2": -6.77, "asymmetry": 0.37, "Vzz_axis": "at 89° to the line to its nearest atom, an H", "isotope": "14N", "quadrupole_coupling_size_MHz": 3.35, "highest_NQR_line_MHz": 2.82}}}, "ground_state": {"method": "r²SCAN+rVV10", "program": "dft", "energy_above_hull_meV_per_atom": 161, "magnetic_order": "none"}, "notes_on_the_results": {"notes": ["By Löwdin's projections, N1's p orbital along the axis of Vzz holds 1.64 electrons, and the two across it 1.29 each on average; N2's p orbital along the axis of Vzz holds 1.59 electrons, and the two across it 1.24 each on average; N4's p orbital along the axis of Vzz holds 1.63 electrons, and the two across it 1.29 each on average. These counts move charge from anions to cations, so they compare only between sites with like neighbours, and to about 0.03 electron. In our tests such counts followed large changes of a gradient, but not always those of about 10%.", "Where the asymmetry is near 1, Vzz's sign and axis say little.", "The remaining notes are on the crystal's structure and ground state.", "In our tests on crystals of molecules, so narrow a gap in r²SCAN+rVV10 was typically 25 to 40% narrower than HSE06's, which may itself be too narrow."]}, "run_times": {"this_property": ["r²SCAN+rVV10 single point with electric field gradients (72 atoms, 72 k-points): 48 s on 16 vCPUs (Intel Xeon).", "r²SCAN+rVV10 single point (72 atoms, 72 k-points): 25 s on 16 vCPUs (AMD EPYC).", "Together these used 19 vCPU-minutes."]}}